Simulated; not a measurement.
{"formula": "Cu2CdGeSe4", "space_group": "Pmn2_1", "property": "point defect", "of": {"defect": "Cd on Cu's site"}, "method": {"name": "HSE06 supercell at one k-point, with the atoms held where r²SCAN left them after a search in PBEsol, and corrected for its size", "program": "VASP 6.6.1, with our DFT code for the band gap and the permittivities, and pydefect 0.10.1 for the correction"}, "notes": ["A shallow level's depth isn't the hybrid's own, since the model takes its mass and permittivity from the study in r²SCAN.", "The remaining notes are on the crystal's structure and ground state.", "r²SCAN puts Cu's and Ag's filled d levels too high, so such a compound's gap is typically 0.6 to 1.1 eV too narrow, and can close."], "caution": "Some of these results are doubtful; see the notes after them.", "values": {"host_band_gap_eV": 0.94, "stable_charges": [1, 0], "transition_levels": [{"charges": "+1/0", "above_valence_band_eV": 0.94, "below_conduction_band_eV": 0.0, "kind": "shallow donor"}]}, "structure": {"cell": {"a": 8.102, "b": 6.891, "c": 6.62}, "sites": [["Cu", "4b", 0.2486, 0.1723, 0], ["Cd", "2a", 0, 0.3446, 0.4961], ["Ge", "2a", 0, 0.6745, 0.995], ["Se", "2a", 0, 0.3389, 0.8984], ["Se", "2a", 0, 0.7048, 0.3575], ["Se", "4b", 0.2336, 0.8463, 0.8627]], "relaxed_in": "r²SCAN", "starting_structure": "a calculated one from the Open Quantum Materials Database"}, "ground_state": {"method": "r²SCAN", "program": "our DFT code", "energy_above_hull_meV_per_atom": 6, "magnetic_order": "none"}, "notes_on_the_results": {"notes": ["Charges from +1 to −1 were calculated, in a supercell of 48 atoms whose images lie 9.6 Å apart. There, at one mean-value k-point, away from Γ, VASP relaxed ten defect structures with PBEsol, and then, with r²SCAN, the best at each charge that the defect held. A relaxation stops, often at its first step in the second functional, once it is predicted to gain under 4 meV more in the first or 8 meV in the second, and that gain is counted. One that runs out of steps may have up to 50 meV left. The size correction (after Kumagai and Oba) uses a static permittivity of 12.0 to 12.6 by axis, from our DFT code's perturbation theory with r²SCAN. That functional gives this crystal a direct gap of only 0.21 eV, so the permittivity is a rough one, from a coarse k-mesh that avoids the points of high symmetry.", "VASP then ran HSE06 on two of the defect's structures and on the perfect cell, with the atoms held. Those are the states that were stable in r²SCAN or might become so, and the hybrid hasn't tested any other charge. The valence-band top is the perfect cell's highest level, moved by r²SCAN's step from its k-point to the true top, and the gap of 0.9 eV is HSE06's by our DFT code.", "As the Fermi level rises through the gap, the defect's charge goes from +1 to 0. (+1/0) is shallow: no deeper state of its electron was found, and a hydrogen-like model with a calculated band mass of 0.09 free-electron masses binds it by under 0.01 eV. No negative state was found to be stable in the gap.", "Counting from the valence-band top, the study from r²SCAN's energies, in the same gap, has (+1/0) shallow, under 0.01 eV from the conduction-band bottom by a hydrogen-like model.", "At a charge of +1, it has 4 Se at 2.63 to 2.65 Å, where Cu had 4 Se at 2.40 to 2.43 Å.", "At a charge of −1 the extra electrons spread widely from each of the search's usual starting structures that settled in PBEsol, whose conduction band lies too low. So four distorted starting structures were relaxed again at a k-point where that band lies 0.34 eV higher. None gave a settled structure with those electrons localised in the gap. A DX centre isn't ruled out.", "With so narrow a gap in r²SCAN the bands are far from parabolic, so the band mass is rough, and so is a shallow level's depth. Only the nearest neighbours are listed, so longer bonds may be left out.", "Another form of this crystal is 3 meV per atom lower, so this one may be unstable to a distortion that this supercell can't hold."], "on_the_method": {"known_error": "This sort of defect wasn't checked systematically, but donors' levels deeper than 0.1 eV were 0.3 eV from measured ones on average, and anion vacancies' 0.5 eV."}}, "run_times": {"this_property": ["Our DFT code, r²SCAN single point (16 atoms, 36 k-points): 26 s on 4 vCPUs (AMD EPYC).", "Our DFT code, HSE06 single point, 2 runs (16 atoms, 54 k-points): 4.3 to 4.7 min each on 16 vCPUs (AMD EPYC).", "Our DFT code, HSE06 single point with band energies (16 atoms, 54 k-points, bands at 4 k-points): 7.3 min on 16 vCPUs (AMD EPYC).", "Our DFT code, r²SCAN single point with band energies (16 atoms, 54 k-points, bands at 4 k-points): 33 s on 4 vCPUs (AMD EPYC).", "Our DFT code, r²SCAN DFPT permittivity and Born charges with their ground state (16 atoms, 36 k-points): 11 min on 16 vCPUs (AMD EPYC).", "Our DFT code, r²SCAN DFPT Γ-point phonons with their ground state (16 atoms, 36 k-points): 98 min on 16 vCPUs (AMD EPYC).", "pydefect, finite-size charge corrections, 10 runs: 2 to 3 s each on 4 vCPUs (AMD EPYC), summing to 25 s.", "Its runs, timed or not, include those on the perfect crystal, and the semilocal search for the defect's structures."]}}